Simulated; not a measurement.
{"formula": "PaBr4F", "space_group": "I4/m", "property": "relaxed structure and formation energy", "method": {"name": "r²SCAN+rVV10", "program": "dft", "known_error": "On compounds of Pa to Cm in our tests, with or without rVV10, it missed over 50 measured formation enthalpies by 0.07 to 0.08 eV per atom and 147 volumes by 2.2% on average. Its competing phases and elements may have used any of our builds. Put on one zero, their energies agreed within 0.13 meV per atom in nine of ten, but about one magnetic run in fifty ended in another state."}, "notes": ["The values with spin–orbit coupling rest on a further run, with no atom moved. All the others leave it out. With Pa to Cm we haven't tested the coupling's effect on the formation energy against measurement, and it can differ much between functionals and between programs.", "The hull is built from a list of measured and predicted phases of these elements, in the same method. Most of those were relaxed by a learned potential and then loosely by DFT, which in a few left the potential's cell as it was.", "In our tests the cohesive energies of Th to Cm missed by up to 1 eV per atom.", "Our list of phases has no other structure of this formula, so none was compared.", "Few compounds of Pa have been made, so a missing competing phase is likelier than usual.", "Protactinium has no stable isotope, so this crystal is radioactive.", "Where empty 5f levels set the gap, that in r²SCAN+rVV10 can be far narrower than a hybrid functional's, and we haven't tested it against measurement.", "With spin–orbit coupling a gap in r²SCAN+rVV10 is usually too narrow, so it needn't be nearer the real one than the gap without."], "structure": {"cell": {"a": 9.303, "c": 4.502}, "sites": [["Pa", "2a", 0, 0, 0], ["Br", "8h", 0.0756, 0.2753, 0], ["F", "2b", 0, 0, 0.5]], "relaxed_in": "r²SCAN+rVV10", "before_relaxation": {"source": "a calculated one from the Alexandria database", "space_group": "I4/m", "cell": {"a": 10.404, "c": 4.554}, "sites": [["Pa", "2a", 0, 0, 0], ["Br", "8h", 0.0645, 0.2483, 0], ["F", "2b", 0, 0, 0.5]]}}, "values": {"formation_energy_eV_per_atom": -2.045, "energy_above_hull_meV_per_atom": 15, "cohesive_energy_eV_per_atom": 4.32, "band_gap_eV": 2.0, "gap_is_direct": false, "least_direct_gap_eV": 2.05, "density_g_per_cm3": 4.86, "volume_Å3_per_atom": 32.47, "magnetic_order": "none", "formation_energy_with_spin_orbit_eV_per_atom": -2.059, "band_gap_with_spin_orbit_eV": 1.81, "least_direct_gap_with_spin_orbit_eV": 1.92, "dimensions_of_bonding": 1, "is_polar": false, "nearest_neighbours_Å": {"Pa–F": 2.25, "Pa–Br": 2.66}, "neighbours": {"Pa": "2 F at 2.25 Å (180° apart) and 4 Br at 2.66 Å [PaF₂Br₄ octahedron]", "Br": "1 Pa at 2.66 Å", "F": "2 Pa at 2.25 Å (180° apart)"}, "lowest_mixture_of_other_formulas": [{"formula": "PaBr5", "space_group": "P2_1/c", "share_of_atoms": 0.778, "formation_energy_eV_per_atom": -1.562, "structure_is_from": "the Materials Project"}, {"formula": "Pa2F9", "space_group": "I-43m", "share_of_atoms": 0.204, "formation_energy_eV_per_atom": -4.149, "structure_is_by_analogy": true}, {"formula": "Br2", "share_of_atoms": 0.018}], "energy_above_that_mixture_meV_per_atom": 15}, "notes_on_the_results": {"notes": ["DFT reaches this structure both by itself and after a learned potential has taken the relaxation's first steps. No distortion of lower symmetry was looked for, except any that an order of spins or orbitals brings, so the crystal may be unstable against one.", "Through its 4 Br and 2 F, Pa shares corners with 2 Pa (Pa–F–Pa 180°).", "The strongest bonds, judged by their lengths, form chains, and the shortest contact between those is Br–Br at 3.85 Å.", "The formation energy is relative to tetragonal Pa, solid Br₂ and F₂ molecules.", "No moments survive from a start with parallel spins.", "The band gap is indirect, from a point near k = (0.05, 0.64, 0) to the zone-boundary point k = (0.5, 0, 0.5). The least direct gap lies at a point near k = (0.05, 0.64, 0). Here k is in the reciprocal axes of the conventional cell."]}, "run_times": {"relaxation_and_ground_state": ["The learned potential PET-MAD, first guess at the structure, which DFT may not use (6 atoms): 13 s on 4 vCPUs (AMD EPYC).", "r²SCAN+rVV10 single point, 3 runs (6 atoms, 45 k-points): from 6 s (spin-polarised) to 7 s on 4 vCPUs, summing to 20 s.", "r²SCAN+rVV10 relaxation, 3 runs (6 atoms): from 7 s (45 k-points, 2 steps) to 9 s (45 k-points, 6 steps) on 4 vCPUs, summing to 24 s.", "r²SCAN+rVV10 relaxation (6 atoms, 192 k-points, 2 steps): 6 s on 16 vCPUs (Intel Xeon).", "r²SCAN+rVV10 single point with band energies, 3 runs (6 atoms, 45 k-points): from 7 s (bands at 30 k-points) to 12 s (bands at 62 k-points) on 4 vCPUs, summing to 27 s.", "r²SCAN+rVV10+SOC single point with band energies (6 atoms, 45 k-points, bands at 10 k-points): 15 s on 4 vCPUs (AMD EPYC).", "r²SCAN+rVV10+SOC single point with band energies (6 atoms, 45 k-points, with a search for the band edges over many further k-points): 7 s on 16 vCPUs (Intel Xeon).", "Together these used 10 vCPU-minutes."]}}